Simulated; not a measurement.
{"formula": "Sb2S3", "space_group": "Pnma", "property": "a dopant's or impurity's charge states, levels and formation energy", "of": {"defect": "interstitial Ag"}, "series": ["Guests between the atoms in Sb2S3 (Pnma)", "Ag between the atoms in different crystals"], "results": {"r²SCAN+rVV10": {"method": {"name": "r²SCAN+rVV10 supercell at one k-point, searched from several starting structures in PBEsol, with more supplied afterwards, corrected for its size, and set against HSE06's band edges, with the energies of the states that are stable or nearly so from a larger supercell of 120 atoms at four k-points", "program": "VASP 6.6.1 for the supercells and the alignment of the band edges, and our DFT code for the host's permittivities, gap in HSE06 and competing phases, with our own scripts for the search, the relaxations and the size correction", "known_error": "As it's run here, against 10 measured levels of interstitials (all in Si or Ge), this method was 0.08 eV off on average, or 7% of the gap (18% at worst), where guessing mid-gap is 27% off. Any that it didn't find in the gap (2) count as at its edge. That passed our mark. As it's run here, against 33 measured levels of 4d and 5d metals on a site (21 in Si or Ge), this method was 0.18 eV off on average, or 14% of the gap (35% at worst), and mostly too high, where guessing mid-gap is 26% off. Any that it didn't find in the gap (5) count as at its edge. That passed our mark. The tests of the method as it's run here weren't blind: the calculation, and our rules for which values count, were refined after results on those cases had been seen, though nothing was fitted to them. Formation energies were checked only for 8 interstitial 3d metals in Si, and were 0.43 eV (16%) from measured ones on average, and mostly too low.", "formation_energies": "They are VASP's, all lowered by 0.01 eV, which is our DFT code's difference from it on single points at a charge of +1, each with its own elements. That is because VASP's PAW files here are lighter."}, "values": {"host_band_gap_in_HSE06_eV": 1.83, "stable_charges": [3, 1, -1, -3], "further_charges_may_be_stable": true, "transition_levels": [{"charges": "+3/+1", "below_conduction_band_eV": 1.51}, {"charges": "+1/-1", "above_valence_band_eV": 1.33, "below_conduction_band_eV": 0.5}, {"charges": "-1/-3", "above_valence_band_eV": 1.52, "below_conduction_band_eV": 0.31}], "formation_energy_with_fermi_level_at_valence_band_top_eV": {"+3": -0.97, "+2": -0.14, "+1": -0.34, "0": 1.2, "-1": 2.31, "-2": 4.36, "-3": 5.35}, "formation_energy_with_fermi_level_in_mid_gap_eV": 0.57, "growth_for_these_energies": {"favours_the_defect": "most", "chemical_potentials_from_elements_at_0_K_eV": {"Ag": 0.0}, "in_equilibrium_with": ["elemental Ag"]}, "capture_of_a_carrier": {"check_of_the_relaxation_energy": {"method": "r²SCAN+rVV10 in VASP, on its own structures, corrected for each cell's size", "in_the_first_supercell_at_one_k_point_eV": 0.35, "in_120_atoms_with_four_k_points_eV": 0.4}, "charge_before": -1, "captures": "hole", "zero_phonon_line_eV": 1.12, "relaxation_energy_eV": 0.35, "mean_phonon_energy_meV": 20, "huang_rhys_factor": 17.3, "classical_barrier_to_nonradiative_capture_eV": 0.41, "emission_peak_if_radiative_eV": 0.76, "emission_width_at_300_K_eV": 0.33}}, "bader_charges": {"method": "Bader's partition of r²SCAN+rVV10's density in our DFT code, on VASP's structures and spins, in units of e. They are usually much smaller than formal charges.", "by_the_cell's_charge": {"+3": {"guest": 0.44, "nearest_neighbours": [{"element": "S", "count": 4, "mean_charge": -0.72, "in_the_perfect_crystal": -0.85}]}, "+1": {"guest": 0.38, "nearest_neighbours": [{"element": "Sb", "count": 1, "mean_charge": 1.24, "in_the_perfect_crystal": 1.28}, {"element": "S", "count": 3, "mean_charge": -0.85, "in_the_perfect_crystal": -0.86}]}, "−1": {"guest": 0.17, "nearest_neighbours": [{"element": "Sb", "count": 2, "mean_charge": 1.03, "in_the_perfect_crystal": 1.28}, {"element": "S", "count": 3, "mean_charge": -0.85, "in_the_perfect_crystal": -0.84}]}, "−3": {"guest": 0.35, "nearest_neighbours": [{"element": "Sb", "count": 1, "mean_charge": 0.81, "in_the_perfect_crystal": 1.28}, {"element": "S", "count": 3, "mean_charge": -0.86, "in_the_perfect_crystal": -0.84}]}}}, "second_code": {"method": "Our DFT code repeated the stable states in r²SCAN+rVV10 as single points on VASP's structures and spins, with its own PAW files and its own energies of the elements. It then searched each for a lower electronic state, with the spin free and the atoms held. The structures, the band edges, any change in a larger supercell and any hydrogen-like estimate are taken from the first calculation, so those aren't checked.", "levels_above_valence_band": {"(+3/+1)": {"dft_eV": 0.31, "difference_as_percent_of_the_gap": -0.4}, "(+1/−1)": {"VASP_eV": 1.33, "dft_eV": 1.35, "difference_as_percent_of_the_gap": 1.0}, "(−1/−3)": {"VASP_eV": 1.52, "dft_eV": 1.52, "difference_as_percent_of_the_gap": 0.0}}, "formation_energy_from_the_elements_in_mid_gap": {"VASP_eV": 0.58, "dft_eV": 0.57, "difference_as_percent": -2.6}, "search_by_charge": {"+3": "It found no state more than 0.05 eV lower.", "+1": "It found no state more than 0.05 eV lower.", "−1": "It found no state more than 0.05 eV lower.", "−3": "It found no state more than 0.05 eV lower."}}, "g0w0": {"method": "Our DFT code ran G₀W₀ from r²SCAN, without spin–orbit coupling, on the host's own cell, with a k-mesh of 4×2×2, and on the defect's closed shells, with the supercell's 60 sites and one k-point. A closed shell's quasiparticle gives the level with the atoms held, and our own code corrects that for the cell's size, taking its charge as a point. VASP's energy of the relaxation that follows is added where an electron leaves, and subtracted where one arrives. A level that takes several electrons at once is the mean of its steps. These levels weren't converged in the cell's size or checked against measurements, and a d or f level can depend strongly on the functional from which G₀W₀ starts.", "host's_gap_eV": 1.91, "levels": {"(+1/−1)": {"r²SCAN+rVV10's_level_as_percent_of_HSE06's_gap": 73, "G₀W₀'s_level_above_its_valence_band_eV": 1.38, "as_percent_of_its_gap": 72, "steps": [{"from_charge": 1, "to_charge": 0, "G₀W₀'s_level_with_the_atoms_held_eV": 2.1, "r²SCAN+rVV10's_relaxation_energy_eV": 0.43}, {"from_charge": -1, "to_charge": 0, "G₀W₀'s_level_with_the_atoms_held_eV": 0.78, "r²SCAN+rVV10's_relaxation_energy_eV": 0.35, "change_in_a_larger_supercell_eV": -0.04}]}}}}, "HSE06": {"method": {"name": "HSE06 supercell at one k-point, with the atoms relaxed from where r²SCAN+rVV10 left them after a search in PBEsol, and from the structures that were supplied afterwards, and corrected for its size, with r²SCAN+rVV10's changes of energy in a larger supercell of 120 atoms at four k-points", "program": "Our DFT code, after the semilocal runs in VASP 6.6.1, with our own scripts for the search, the relaxations and the size correction", "known_error": "As it's run here, against 9 measured levels of interstitials (all in Si or Ge), this method was 0.13 eV off on average, or 12% of the gap (28% at worst), where guessing mid-gap is 26% off. Any that it didn't find in the gap (2) count as at its edge. That missed our pass mark, since it lacked over a fifth of the levels. It gave no value for 1 more. As it's run here, against 33 measured levels of 4d and 5d metals on a site (21 in Si or Ge), this method was 0.12 eV off on average, or 10% of the gap (32% at worst), and mostly too high, where guessing mid-gap is 26% off. Any that it didn't find in the gap (6) count as at its edge. That passed our mark. The tests of the method as it's run here weren't blind: the calculation, and our rules for which values count, were refined after results on those cases had been seen, though nothing was fitted to them."}, "values": {"host_band_gap_eV": 1.84, "stable_charges": [3, 1, -1, -3], "further_charges_may_be_stable": true, "transition_levels": [{"charges": "+3/+1", "above_valence_band_eV": 0.35, "below_conduction_band_eV": 1.48}, {"charges": "+1/-1", "above_valence_band_eV": 1.4, "below_conduction_band_eV": 0.44}, {"charges": "-1/-3", "above_valence_band_eV": 1.49, "below_conduction_band_eV": 0.35}]}}, "DD-RSH-CAM": {"method": {"name": "DD-RSH-CAM supercell at one k-point, with the atoms relaxed from where r²SCAN+rVV10 left them after a search in PBEsol, and from the structures that were supplied afterwards, and corrected for its size, with r²SCAN+rVV10's changes of energy in a larger supercell of 120 atoms at four k-points", "program": "Our DFT code, after the semilocal runs in VASP 6.6.1, with our own scripts for the search, the relaxations and the size correction", "known_error": "As it's run here, against 9 measured levels of interstitials (all in Si or Ge), this method was 0.23 eV off on average, or 20% of the gap (54% at worst), and mostly too high, where guessing mid-gap is 26% off. Any that it didn't find in the gap (2) count as at its edge. That missed our pass mark, since it lacked over a fifth of the levels. It gave no value for 1 more. As it's run here, against 31 measured levels of 4d and 5d metals on a site (21 in Si or Ge), this method was 0.17 eV off on average, or 13% of the gap (32% at worst), and mostly too high, where guessing mid-gap is 25% off. Any that it didn't find in the gap (6) count as at its edge. That passed our mark. It gave no value for 2 more. The tests of the method as it's run here weren't blind: the calculation, and our rules for which values count, were refined after results on those cases had been seen, though nothing was fitted to them."}, "values": {"host_band_gap_eV": 1.81, "stable_charges": [3, 1, -1, -3], "further_charges_may_be_stable": true, "transition_levels": [{"charges": "+3/+1", "above_valence_band_eV": 0.35, "below_conduction_band_eV": 1.47}, {"charges": "+1/-1", "above_valence_band_eV": 1.39, "below_conduction_band_eV": 0.42}, {"charges": "-1/-3", "above_valence_band_eV": 1.48, "below_conduction_band_eV": 0.33}]}}}, "formation_energy_from_the_elements_in_mid_gap": {"about": "The guest comes from its element at 0 K, and any atom that it replaces returns to its own, so no compound limits their chemical potentials. The Fermi level is in the middle of HSE06's gap, and each method has its own lowest charge there. The elements have r²SCAN's structures and magnetic orders in each method, but for weak moments and moves worth under 0.05 eV, and any change that r²SCAN found in a larger supercell is added in each. Unless it's noted otherwise, the r²SCAN and rev-vdW-DF2 values are VASP's, shifted by our DFT code's difference from it on single points in r²SCAN. The HSE06 value comes from the same code and supercells as its levels, with no dispersion forces. The rev-vdW-DF2 value comes from single points in VASP on r²SCAN's structures and spins, at each charge within 0.5 eV of the lowest in r²SCAN. HSE06's and rev-vdW-DF2's formation energies haven't been checked against measurements.", "r²SCAN+rVV10": {"program": "VASP, shifted towards our DFT code", "charge": 1, "energy_eV": 0.57}, "HSE06": {"program": "our DFT code", "charge": 1, "energy_eV": 0.56, "by_charge_with_fermi_level_at_valence_band_top_eV": {"+3": -1.06, "−1": 2.44, "−3": 5.42}}, "rev-vdW-DF2": {"program": "VASP, shifted towards our DFT code", "charge": 1, "energy_eV": 0.66}}, "explaining_quantities": {"about": "These are for the first supercell, and the charges that came out stable, except those whose energy is only an estimate. Each functional relaxes from the last one's structure, and stops once it's predicted to gain under 8 meV more (16 in r²SCAN, after its first step), so distances may be a few hundredths of an Å off its own minimum, or still the last one's. One k-point can split bonds that should be equal, by as much as 6% for a soft centre in a narrow gap, and so a splitting of that size doesn't show a real distortion. A guest's move off its site may be false too. Orbitals are Kohn–Sham ones at the supercell's one k-point, which misses the band edges, and count from that functional's own valence-band top with no correction for the cell's charge, so they aren't transition levels. The nearest atoms needn't all be bonded.", "host_band_edges_on_r²SCAN+rVV10's_structure_with_the_mean_potentials_aligned": {"r²SCAN+rVV10": {"valence_band_top_eV": 0.0, "conduction_band_bottom_eV": 1.45}, "HSE06": {"valence_band_top_eV": -0.23, "conduction_band_bottom_eV": 1.6}}, "host_static_permittivity_in_r²SCAN_principal_values": [11.1, 76.5, 126.2], "r²SCAN+rVV10": {"moments_and_shares": "within VASP's atomic spheres", "by_charge": {"+3": {"nearest_atoms_Å": {"S": [2.44, 2.55, 2.68, 2.74]}, "largest_move_of_a_host_atom_Å": 1.59, "the_cell's_moment_μB": 0, "highest_filled_orbital": {"eV": 0.15, "percent_on_the_guest": 2}, "lowest_empty_orbital": {"eV": 1.67, "percent_on_the_guest": 3}}, "+1": {"nearest_atoms_Å": {"S": [2.38, 2.48, 2.54], "Sb": [2.78]}, "largest_move_of_a_host_atom_Å": 0.44, "the_cell's_moment_μB": 0, "highest_filled_orbital": {"eV": -0.14, "percent_on_the_guest": 3}, "lowest_empty_orbital": {"eV": 1.64, "percent_on_the_guest": 3}}, "-1": {"nearest_atoms_Å": {"S": [2.5, 2.59, 2.61], "Sb": [2.72, 2.8]}, "largest_move_of_a_host_atom_Å": 0.55, "the_cell's_moment_μB": 0, "highest_filled_orbital": {"eV": 0.7, "percent_on_the_guest": 13}, "lowest_empty_orbital": {"eV": 1.7, "percent_on_the_guest": 1}}, "-3": {"nearest_atoms_Å": {"S": [2.55, 2.56, 2.61, 3.14], "Sb": [2.77]}, "largest_move_of_a_host_atom_Å": 2.55, "the_cell's_moment_μB": 0, "highest_filled_orbital": {"eV": 0.42, "percent_on_the_guest": 9}, "lowest_empty_orbital": {"eV": 1.69, "percent_on_the_guest": 1}}}}, "HSE06": {"moments_and_shares": "Hirshfeld's and Voronoi's, in our DFT code", "by_charge": {"+3": {"nearest_atoms_Å": {"S": [2.45, 2.52, 2.73, 2.73]}, "largest_move_of_a_host_atom_Å": 1.44, "the_cell's_moment_μB": 0, "highest_filled_orbital": {"eV": 0.0, "percent_on_the_guest": 1}, "lowest_empty_orbital": {"eV": 2.09, "percent_on_the_guest": 1}}, "+1": {"nearest_atoms_Å": {"S": [2.39, 2.51, 2.56], "Sb": [2.8]}, "largest_move_of_a_host_atom_Å": 0.44, "the_cell's_moment_μB": 0, "highest_filled_orbital": {"eV": -0.21, "percent_on_the_guest": 1}, "lowest_empty_orbital": {"eV": 2.07, "percent_on_the_guest": 2}}, "-1": {"nearest_atoms_Å": {"S": [2.5, 2.56, 2.67], "Sb": [2.71, 2.92]}, "largest_move_of_a_host_atom_Å": 0.62, "the_cell's_moment_μB": 0, "highest_filled_orbital": {"eV": 0.75, "percent_on_the_guest": 12}, "lowest_empty_orbital": {"eV": 2.14, "percent_on_the_guest": 0}}, "-3": {"nearest_atoms_Å": {"S": [2.56, 2.58, 2.64, 3.09, 3.19], "Sb": [2.8]}, "largest_move_of_a_host_atom_Å": 2.62, "the_cell's_moment_μB": 0, "highest_filled_orbital": {"eV": 0.38, "percent_on_the_guest": 4}, "lowest_empty_orbital": {"eV": 2.15, "percent_on_the_guest": 1}}}}, "DD-RSH-CAM": {"moments_and_shares": "Hirshfeld's and Voronoi's, in our DFT code", "by_charge": {"+3": {"nearest_atoms_Å": {"S": [2.49, 2.55, 2.72, 2.74]}, "largest_move_of_a_host_atom_Å": 1.53, "the_cell's_moment_μB": 0, "highest_filled_orbital": {"eV": 0.03, "percent_on_the_guest": 1}, "lowest_empty_orbital": {"eV": 2.08, "percent_on_the_guest": 1}}, "+1": {"nearest_atoms_Å": {"S": [2.4, 2.53, 2.58], "Sb": [2.83, 3.0]}, "largest_move_of_a_host_atom_Å": 0.44, "the_cell's_moment_μB": 0, "highest_filled_orbital": {"eV": -0.22, "percent_on_the_guest": 1}, "lowest_empty_orbital": {"eV": 2.05, "percent_on_the_guest": 2}}, "-1": {"nearest_atoms_Å": {"S": [2.52, 2.58, 2.67], "Sb": [2.73, 2.94]}, "largest_move_of_a_host_atom_Å": 0.59, "the_cell's_moment_μB": 0, "highest_filled_orbital": {"eV": 0.75, "percent_on_the_guest": 11}, "lowest_empty_orbital": {"eV": 2.11, "percent_on_the_guest": 0}}, "-3": {"nearest_atoms_Å": {"S": [2.58, 2.58, 2.64, 3.1, 3.18], "Sb": [2.81]}, "largest_move_of_a_host_atom_Å": 2.61, "the_cell's_moment_μB": 0, "highest_filled_orbital": {"eV": 0.38, "percent_on_the_guest": 2}, "lowest_empty_orbital": {"eV": 2.1, "percent_on_the_guest": 1}}}}}, "structure": {"host": {"relaxed_in": "r²SCAN+rVV10", "relaxed_by": "our DFT code", "cell": {"a": 11.467, "b": 3.841, "c": 11.223}, "sites": [["Sb", "4c", 0.029, 0.25, 0.1735], ["Sb", "4c", 0.3524, 0.25, 0.9652], ["S", "4c", 0.0497, 0.25, 0.6223], ["S", "4c", 0.2047, 0.25, 0.3092], ["S", "4c", 0.3759, 0.25, 0.561]], "starting_structure": "a calculated one from the Materials Project"}, "defect_in_r²SCAN+rVV10": {"supercell_vectors_Å": [[0.0, 0.0, -11.223], [0.0, -11.467, 0.0], [-11.522, 0.0, 0.0]], "the_16_nearest_atoms_from_the_guest_by_charge_Å": {"+3": [["S", -1.84, -0.61, -1.48], ["S", 0.53, 1.51, 1.98], ["S", 2.5, 0.66, -0.71], ["S", 0.65, -2.22, 1.46], ["Sb", 0.67, 1.49, -2.72], ["Sb", -1.37, 3.02, 1.31], ["Sb", -1.3, -3.32, -0.63], ["Sb", -1.28, -1.08, 3.26], ["Sb", 2.54, 2.73, 0.77], ["S", -1.3, -0.97, -3.45], ["S", 0.52, 3.62, -1.51], ["S", -3.2, 1.49, 1.95], ["Sb", 2.53, -3.11, -0.91], ["S", -3.16, -2.26, 1.39], ["Sb", 2.62, -1.04, 3.24], ["Sb", -3.46, 1.39, -2.65]], "+1": [["S", 0.07, -1.95, 1.37], ["S", -2.04, 1.13, -0.84], ["S", 2.13, 1.12, -0.83], ["Sb", 0.08, 2.21, 1.69], ["Sb", 0.05, -0.13, -2.99], ["S", -1.85, -2.65, -1.49], ["S", 1.94, -2.64, -1.49], ["Sb", 0.05, -3.88, -0.34], ["S", 0.04, 0.41, 4.02], ["S", 0.06, 4.07, -0.08], ["S", 0.05, 2.23, -3.64], ["Sb", -1.87, 3.39, -1.81], ["Sb", 2.0, 3.38, -1.79], ["S", -3.77, -1.7, 1.3], ["Sb", -1.92, -2.38, 3.1], ["Sb", 2.05, -2.38, 3.12]], "-1": [["S", 0.04, 1.08, 2.26], ["S", 1.91, -1.7, -0.39], ["S", -1.91, -1.74, -0.4], ["Sb", -1.7, 1.92, -0.89], ["Sb", 1.79, 2.0, -0.8], ["Sb", 0.01, -2.31, -2.19], ["S", 0.02, -2.58, 2.41], ["S", -1.92, 0.44, -3.16], ["S", 1.99, 0.43, -3.13], ["S", 0.05, 3.34, -1.96], ["Sb", -1.94, -0.02, 3.69], ["Sb", 2.0, -0.02, 3.69], ["S", -3.73, 1.03, 1.85], ["Sb", -1.88, -3.73, 1.16], ["S", 3.8, 1.05, 1.82], ["Sb", 1.95, -3.71, 1.15]], "-3": [["S", 2.05, -0.65, -1.37], ["S", -2.07, -0.56, -1.4], ["S", -0.01, 2.55, -0.59], ["Sb", -0.21, -1.92, 1.99], ["S", 1.96, 1.19, 2.14], ["S", -1.99, 1.19, 2.25], ["S", 2.21, -2.43, 1.34], ["Sb", 1.94, 1.39, -2.83], ["S", -2.74, -2.41, 0.82], ["Sb", -1.96, 1.48, -2.83], ["Sb", 3.75, 0.06, 0.4], ["Sb", -3.85, 0.12, 0.3], ["Sb", -1.85, 3.33, 1.07], ["Sb", 1.87, 3.36, 1.0], ["S", -0.02, 0.31, -4.02], ["S", 3.85, 2.36, -0.61]]}}}, "notes": {"on all the methods": ["Charges from +3 to −3 were calculated, in a supercell of 60 atoms whose images lie 11.2 Å apart. There, at one mean-value k-point, away from Γ, VASP relaxed 172 defect structures with PBEsol, and then, with r²SCAN+rVV10, the best at each charge that the defect held. A relaxation stops, often at its first step in the second functional, once it is predicted to gain under 4 meV more in the first or 8 meV in the second (16 after its first step), and that gain is counted. One that runs out of steps may have up to 50 meV left. The size correction (after Kumagai and Oba) uses a static permittivity of 11 to 126 by axis. Of the structures in PBEsol, 120 began from random places, at charges of +3, +2, +1, 0 and −1, and 15 of these came to no usable end. An earlier best structure at each such charge was also relaxed further in PBEsol, towards a tolerance of 0.2 meV. Where PBEsol left other forms near the best there, the lowest few were relaxed in r²SCAN+rVV10 too. Last, ten in PBEsol began from the best structure of a nearby charge. That stage, with its finds carried to nearby charges, lowered the first supercell's own state by 0.31 eV at +3. Since the first supercell's size can decide between close structures, one more of them, at a charge of −1, was relaxed in r²SCAN+rVV10 in a larger one too. No clearly lower state came of that. After all that, two more structures were supplied, since other runs of ours suggested a lower state or a further stable charge. At −2 and −3 there were two that we had reached by relaxations, at this charge or others, from a starting structure with the guest in a host atom's place and that atom beside it. Each was relaxed in r²SCAN+rVV10 in the first supercell and, if it was sound there, in the larger one, which decides. At −2 and −3 it gave the only state that the defect holds by itself in r²SCAN+rVV10. This study's search in PBEsol hadn't reached −2 and −3. Each form that we had reached so was also tried in PBEsol at any nearby charge where it seemed promising, and only the best were supplied.", "But for what was supplied, only its likeliest places and some random ones were calculated, so a lower one may have been missed.", "A guest that takes a host atom's site, and leaves that atom between the others, can count as this defect too, but the search often misses such forms. The values aren't compared with those of the two as separate defects, which may cost less.", "At a charge of −3 it has in effect taken one Sb's site in the first supercell, so the atom without a site is the host's.", "Only the nearest neighbours are listed, so longer bonds may be left out.", "Every value leaves out spin–orbit coupling, which in r²SCAN+rVV10 narrows the host's gap by 0.06 eV (4%).", "The host was relaxed with its symmetry kept. On a coarser k-mesh that both codes took, VASP's gap with the supercell's PAW files differs from our DFT code's in HSE06 by −0.042 eV (−2.3%), and in DD-RSH-CAM by −0.082 eV (−4.5%). The conduction-band bottom is set by our DFT code's gap, so depths below it from VASP's cells would change by as much against VASP's own.", "DD-RSH-CAM's share of exact exchange comes from the electronic permittivity in r²SCAN, and wasn't made self-consistent. Fitted to the screening in the random-phase approximation on r²SCAN's bands, its inverse range is 1.24 Å⁻¹.", "The search can still miss a lower structure. In 91 settled defects of a random sample, twelve further random starting structures at each charge that they held lowered the least energy at some Fermi level by over 0.1 eV in 11, in r²SCAN's first supercell. The median of those falls was 0.4 eV (17% of the gap), and the largest 1.9 eV. Counting unstable charges too, 27 of 424 states fell by over 0.1 eV. This record's search had one more round than was tested there, and how often that still misses a structure wasn't measured.", "At a charge of +3, the search's last stage replaced its earlier state, for a gain of under 0.5 eV. That earlier state could still be the lower in a larger supercell or a hybrid.", "To scale any error here, 0.1 eV is 5.5% of this crystal's gap in HSE06. The tests and other runs of ours that the methods' notes cite mostly used earlier builds of the programs."], "on r²SCAN+rVV10": ["Aligned by the mean electrostatic potential, HSE06's valence-band top lies 0.23 eV below r²SCAN+rVV10's, and its conduction-band bottom 0.15 eV above r²SCAN+rVV10's, whose gap is 1.45 eV with the supercell's settings. Unless it is said below, a deep level stays put while those edges move, so its depth changes by that edge's shift.", "With r²SCAN+rVV10, VASP also relaxed the states that are stable or nearly so in a larger supercell, of 120 atoms whose images lie 16.0 Å apart, and corrected them likewise. That changed their energies by +0.21 eV at +3, +0.18 eV at +2, +0.01 eV at +1, 0.00 eV at 0, −0.03 eV at −1, 0.00 eV at −2 and +0.15 eV at −3. In that cell they and the perfect crystal were last relaxed with four k-points in place of one, which by itself changed their energies by up to 0.02 eV, except that a state with a trapped or a widely spread carrier kept one, and takes that change from a state without it. The results include those changes, while the structures and the relaxation that follows a capture are the first cell's. Any other charge takes the change of the nearest one that was repeated. Counting from the valence-band top, the first cell alone gave (+3/+1) at 0.42 eV; (+1/−1) at 1.35 eV; (−1/−3) at 1.43 eV. A still larger cell might move (+3/+1) by up to as much again, either way.", "The level (+3/+1) takes more than one electron at once (negative U), and there the charge +2 lies 0.52 eV higher. The level (+1/−1) takes more than one electron at once (negative U), and there the charge 0 lies 0.21 eV higher. The level (−1/−3) takes more than one electron at once (negative U), and there the charge −2 lies 0.53 eV higher.", "At a charge of +1, it has 3 S at 2.38 to 2.54 Å and 1 Sb at 2.78 Å. At a charge of +3, it has 4 S at 2.44 to 2.74 Å, and one S atom has moved 1.6 Å off its site, and two S have formed a bond of 2.07 Å. At a charge of −1, it has 3 S at 2.50 to 2.61 Å and 2 Sb at 2.72 to 2.80 Å. At a charge of −3, it has 3 S at 2.55 to 2.61 Å and 1 Sb at 2.77 Å, and one Sb atom has moved 2.6 Å away from it.", "At a charge of −1 the defect can capture a hole from the valence-band top, which frees 1.12 eV. The atoms then move, by 3.3 amu^½ Å in mass-weighted distance, and give 0.35 eV to phonons, so the emission peaks at 0.76 eV. Of that relaxation, 0.10 eV is the correction for the cell's size, mostly for the ions' polarisation beyond it. The motion and its forces are only those within the cell. By the forces that set off that motion, the phonons' mean energy is 20 meV, and so the Huang–Rhys factor is 17. That makes the band 0.20 eV wide at half its height in the cold, and 0.33 eV at 300 K. The two states' parabolas cross 0.41 eV up, which is the classical barrier to capture without light. Any error in HSE06's gap passes into these energies. This capture is at the level (0/−1), 1.12 eV above the valence-band top and 0.71 eV below the conduction-band bottom. That isn't among the levels above, since the state at a charge of 0 misses being stable by 0.21 eV where it comes nearest. In that state, with one unpaired electron and 62% of the atoms' spin on two Sb, two S and one Ag, it has 3 S at 2.46 to 2.59 Å and 2 Sb at 2.84 to 2.91 Å. Stiff modes rule the phonons' mean energy, so the Huang–Rhys factor is a lower bound. This isn't the light of a transition within Ag's own d or f shells, which wasn't calculated. In our tests of an earlier version of this method in GaN, emission peaks were 0.15 to 0.9 eV too low, or 4 to 26% of its gap.", "At a charge of −1 at least one starting structure didn't settle, or moved atoms too far out for this cell, and is left out. Where Ag has a partly filled d or f shell, its levels are less sure, since r²SCAN misplaces such a shell. The study stops at a charge of +3, though the defect may have more electrons to lose. So a level may be missing, and the formation energy too high where the Fermi level is low. The study stops at a charge of −3, though the defect may have room for more electrons. So a level may be missing, and the formation energy too high where the Fermi level is high.", "With the Fermi level less than 0.34 eV above the valence-band top, or less than 0.04 eV below the conduction-band bottom, its energy is below zero, so it would form until it had pushed the Fermi level back.", "The chemical potentials rest on energies at 0 K in r²SCAN+rVV10, by our DFT code, of the elements, the host and any competing phases, each relaxed within its symmetry and searched for lower magnetic states in small cells. Those phases were picked from lists of known and predicted crystals by earlier calculations and learned potentials' estimates, so one may have been missed. Unmeasured cells that seem to be only the host with a little of the guest weren't counted."], "on HSE06": ["Our DFT code then relaxed the perfect cell and seven of the defect's structures in HSE06, on the same lattice but without dispersion forces. The perfect cell's atoms moved by up to 0.03 Å, which gained 0.14 eV, and the defect's structures were given the same moves beforehand. The valence-band top and the gap of 1.84 eV are HSE06's by our DFT code for the crystal's own cell, whose atoms were relaxed likewise, but on a k-mesh and with its symmetry kept. That widened the gap by 0.01 eV.", "At each structure's end our DFT code searched for a lower electronic state, with the net spin free. The atoms were held in that search, so it can miss a state that is lower only once they have moved. For the states that count it found none more than 0.03 eV lower.", "Last, this hybrid relaxed the defect straight from each supplied structure. At −2 and −3 that gave the state that counts, whose gain on relaxing is from there.", "With r²SCAN+rVV10, VASP also relaxed the states that are stable or nearly so in a larger supercell, of 120 atoms whose images lie 16.0 Å apart, and corrected them likewise. That changed their energies by +0.21 eV at +3, +0.18 eV at +2, +0.01 eV at +1, 0.00 eV at 0, −0.03 eV at −1, 0.00 eV at −2 and +0.15 eV at −3. In that cell they and the perfect crystal were last relaxed with four k-points in place of one, which by itself changed their energies by up to 0.02 eV, except that a state with a trapped or a widely spread carrier kept one, and takes that change from a state without it. HSE06 wasn't run in that cell, and its energies at those charges are given the same changes. A still larger cell might move a level by up to as much again, either way. Any other charge takes the change of the nearest one that was repeated.", "As the Fermi level rises through the gap, the defect's charge goes from +3 to +1, then −1, then −3. (+3/+1) lies 0.35 eV above the valence-band top and 1.48 eV below the conduction-band bottom. It takes more than one electron at once (negative U), and there the charge +2 lies 0.53 eV higher. (+1/−1) lies 1.40 eV above the valence-band top and 0.44 eV below the conduction-band bottom. It takes more than one electron at once (negative U), and there the charge 0 lies 0.30 eV higher. (−1/−3) lies 1.49 eV above the valence-band top and 0.35 eV below the conduction-band bottom. It takes more than one electron at once (negative U), and there the charge −2 lies 0.59 eV higher.", "Counting from the valence-band top, the study from r²SCAN+rVV10's energies, in HSE06's gap of 1.83 eV on r²SCAN's structure, has (+3/+1) at 0.32 eV; (+1/−1) at 1.33 eV; (−1/−3) at 1.52 eV.", "At a charge of +1, it has 3 S at 2.39 to 2.56 Å and 1 Sb at 2.80 Å. At a charge of +3, it has 4 S at 2.45 to 2.73 Å, and one S atom has moved 1.4 Å off its site, and two S have formed a bond of 2.08 Å. At a charge of −1, it has 3 S at 2.50 to 2.67 Å and 2 Sb at 2.71 to 2.92 Å. At a charge of −3, it has 4 S at 2.56 to 3.09 Å and 1 Sb at 2.80 Å, and one Sb atom has moved 2.6 Å away from it.", "The defect's own relaxation in HSE06 gained 0.11 eV at +3, 0.03 eV at +2, 0.02 eV at +1, 0.03 eV at 0, 0.08 eV at −1, 0.07 eV at −2 and 0.10 eV at −3.", "The following capture's numbers are only for information, and aren't settled, since one of its two states isn't counted as stable. At a charge of −1 the defect can capture a hole from the valence-band top, which frees 1.10 eV. The atoms then move, by 5.0 amu^½ Å in mass-weighted distance, and give 0.39 eV to phonons, so the emission peaks at 0.71 eV. Of that relaxation, 0.11 eV is the correction for the cell's size, mostly for the ions' polarisation beyond it. The motion and its forces are only those within the cell. By the forces that set off that motion, the phonons' mean energy is 19 meV, and so the Huang–Rhys factor is 21. That makes the band 0.20 eV wide at half its height in the cold, and 0.34 eV at 300 K. The two states' parabolas cross 0.32 eV up, which is the classical barrier to capture without light. Any error in HSE06's gap passes into these energies. This capture is at the level (0/−1), 1.10 eV above the valence-band top and 0.74 eV below the conduction-band bottom. That isn't among the levels above, since the state at a charge of 0 misses being stable by 0.30 eV where it comes nearest. In that state, with one unpaired electron and 61% of the atoms' spin on two Sb, two S and one Ag, it has 3 S at 2.47 to 2.60 Å and 2 Sb at 2.87 to 2.95 Å.", "At a charge of −1 at least one starting structure didn't settle, or moved atoms too far out for this cell, and is left out. Where Ag has a partly filled d or f shell, its levels are less sure, since its starting structures and spins come mostly from semilocal functionals, and a hybrid too can misplace such a shell. The study stops at a charge of +3, though the defect may have more electrons to lose. So a level may be missing where the Fermi level is low. The study stops at a charge of −3, though the defect may have room for more electrons. So a level may be missing where the Fermi level is high."], "on DD-RSH-CAM": ["Our DFT code then relaxed the perfect cell and seven of the defect's structures in DD-RSH-CAM, on the same lattice but without dispersion forces. The perfect cell's atoms moved by up to 0.03 Å, which gained 0.10 eV, and the defect's structures were given the same moves beforehand. The valence-band top and the gap of 1.81 eV are DD-RSH-CAM's by our DFT code for the crystal's own cell, whose atoms were relaxed likewise, but on a k-mesh and with its symmetry kept. That widened the gap by 0.01 eV. DD-RSH-CAM's share of exact exchange falls from 100% at short range to 9% at long range, which is the inverse of the crystal's electronic permittivity, and is half way between at 0.4 Å.", "At each structure's end our DFT code searched for a lower electronic state, with the net spin free. The atoms were held in that search, so it can miss a state that is lower only once they have moved. For the states that count it found none more than 0.03 eV lower.", "Last, this hybrid relaxed the defect straight from each supplied structure. At −2 and −3 that gave the state that counts, whose gain on relaxing is from there.", "With r²SCAN+rVV10, VASP also relaxed the states that are stable or nearly so in a larger supercell, of 120 atoms whose images lie 16.0 Å apart, and corrected them likewise. That changed their energies by +0.21 eV at +3, +0.18 eV at +2, +0.01 eV at +1, 0.00 eV at 0, −0.03 eV at −1, 0.00 eV at −2 and +0.15 eV at −3. In that cell they and the perfect crystal were last relaxed with four k-points in place of one, which by itself changed their energies by up to 0.02 eV, except that a state with a trapped or a widely spread carrier kept one, and takes that change from a state without it. DD-RSH-CAM wasn't run in that cell, and its energies at those charges are given the same changes. A still larger cell might move a level by up to as much again, either way. Any other charge takes the change of the nearest one that was repeated.", "As the Fermi level rises through the gap, the defect's charge goes from +3 to +1, then −1, then −3. (+3/+1) lies 0.35 eV above the valence-band top and 1.47 eV below the conduction-band bottom. It takes more than one electron at once (negative U), and there the charge +2 lies 0.51 eV higher. (+1/−1) lies 1.39 eV above the valence-band top and 0.42 eV below the conduction-band bottom. It takes more than one electron at once (negative U), and there the charge 0 lies 0.27 eV higher. (−1/−3) lies 1.48 eV above the valence-band top and 0.33 eV below the conduction-band bottom. It takes more than one electron at once (negative U), and there the charge −2 lies 0.53 eV higher.", "Counting from the valence-band top, the study from r²SCAN+rVV10's energies, in HSE06's gap of 1.8 eV, has (+3/+1) at 0.32 eV; (+1/−1) at 1.33 eV; (−1/−3) at 1.52 eV. That puts (+3/+1) 1.51 eV, (+1/−1) 0.50 eV and (−1/−3) 0.31 eV below HSE06's conduction-band bottom.", "At a charge of +1, it has 3 S at 2.40 to 2.58 Å and 1 Sb at 2.83 Å. At a charge of +3, it has 4 S at 2.49 to 2.74 Å, and one S atom has moved 1.5 Å off its site, and two S have formed a bond of 2.07 Å. At a charge of −1, it has 3 S at 2.52 to 2.67 Å and 2 Sb at 2.73 to 2.94 Å. At a charge of −3, it has 4 S at 2.58 to 3.10 Å and 1 Sb at 2.81 Å, and one Sb atom has moved 2.6 Å away from it.", "The defect's own relaxation in DD-RSH-CAM gained 0.09 eV at +3, 0.03 eV at +2, 0.03 eV at +1, 0.03 eV at 0, 0.08 eV at −1, 0.06 eV at −2 and 0.07 eV at −3.", "The following capture's numbers are only for information, and aren't settled, since one of its two states isn't counted as stable. At a charge of −1 the defect can capture a hole from the valence-band top, which frees 1.12 eV. The atoms then move, by 4.6 amu^½ Å in mass-weighted distance, and give 0.38 eV to phonons, so the emission peaks at 0.74 eV. Of that relaxation, 0.11 eV is the correction for the cell's size, mostly for the ions' polarisation beyond it. The motion and its forces are only those within the cell. By the forces that set off that motion, the phonons' mean energy is 19 meV, and so the Huang–Rhys factor is 20. That makes the band 0.20 eV wide at half its height in the cold, and 0.34 eV at 300 K. The two states' parabolas cross 0.36 eV up, which is the classical barrier to capture without light. Any error in DD-RSH-CAM's gap passes into these energies. This capture is at the level (0/−1), 1.12 eV above the valence-band top and 0.69 eV below the conduction-band bottom. That isn't among the levels above, since the state at a charge of 0 misses being stable by 0.27 eV where it comes nearest. In that state, with one unpaired electron and 59% of the atoms' spin on two Sb, two S and one Ag, it has 3 S at 2.48 to 2.61 Å and 2 Sb at 2.90 to 2.97 Å.", "At a charge of −1 at least one starting structure didn't settle, or moved atoms too far out for this cell, and is left out. Where Ag has a partly filled d or f shell, its levels are less sure, since its starting structures and spins come mostly from semilocal functionals, and a hybrid too can misplace such a shell. The study stops at a charge of +3, though the defect may have more electrons to lose. So a level may be missing where the Fermi level is low. The study stops at a charge of −3, though the defect may have room for more electrons. So a level may be missing where the Fermi level is high."]}, "run_times": ["HSE06 single point, with a search for lower states, in our DFT code, 2 runs (60 to 61 atoms): 154 to 294 s each on 8 vCPUs (AMD EPYC, Intel Xeon).", "HSE06 relaxation, with a search for lower states, in our DFT code, 7 runs (60 to 61 atoms): 137 to 1,286 s each on 8 vCPUs (AMD EPYC, Intel Xeon).", "HSE06 band edges of the host in our DFT code, 2 runs (20 atoms): 23 to 29 s each on 16 vCPUs (AMD EPYC).", "HSE06 relaxation of the host's own cell in our DFT code (20 atoms): 162 s on 8 vCPUs (Intel Xeon).", "DD-RSH-CAM single point, with a search for lower states, in our DFT code, 2 runs (60 to 61 atoms): 320 to 759 s each on 8 vCPUs (Intel Xeon).", "DD-RSH-CAM relaxation, with a search for lower states, in our DFT code, 7 runs (60 to 61 atoms): 221 to 2,112 s each on 8 vCPUs (AMD EPYC, Intel Xeon).", "DD-RSH-CAM band edges of the host in our DFT code, 2 runs (20 atoms): 34 to 42 s each on 16 vCPUs (AMD EPYC).", "DD-RSH-CAM relaxation of the host's own cell in our DFT code (20 atoms): 129 s on 8 vCPUs (AMD EPYC).", "HSE06 relaxation, with a search for lower states, in our DFT code, 2 runs (61 atoms): 18 to 22 s each on one H100.", "DD-RSH-CAM relaxation, with a search for lower states, in our DFT code, 2 runs (61 atoms): 31 to 34 s each on one H100.", "HSE06 single point of a reference in our DFT code (1 atoms): 9 s on 8 vCPUs (AMD EPYC).", "r²SCAN+rVV10 single point, with a search for lower states, in our DFT code, 5 runs (60 to 61 atoms): 39 to 123 s each on 8 vCPUs (AMD EPYC, AMD EPYC 9755, Intel Xeon).", "r²SCAN+rVV10 single point of a reference in our DFT code (1 atoms): 4 s on 8 vCPUs (AMD EPYC).", "G₀W₀ of the host in our DFT code (20 atoms): 52 s on 16 vCPUs (AMD EPYC).", "G₀W₀ of a doped supercell in our DFT code, 2 runs (61 atoms): 79 to 95 s each on 16 vCPUs (AMD EPYC)."]}